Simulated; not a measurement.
{"step": "CH3CH2C(O)CHCHCHCH* → CH3CHC(O)CHCHCHCH* + H*", "face": "Ir(111)", "about": "Part of a network of reactions for the thermal atomic layer deposition of Ir on itself. The slab was cut from the crystal at rev-vdW-DF2's lattice (a = 3.859 Å), and is 11.1 Å thick, with its lowest 67% of atoms held. In rev-vdW-DF2's tests of this slab with Cl, CO and an adatom, a finer k-mesh than the energies' moved an energy of adsorption by up to 0.02 eV (1.0%), a wider cell (where the site was the same) by 0.05 eV (2.3%), and more held layers by 0.06 eV (2.9%), where the percentages are of those energies' mean size.", "method": "Plane-wave PAW DFT in our DFT code. rev-vdW-DF2 made the structures and vibrations, from starts that learned potentials proposed, and r²SCAN+rVV10, optB88-vdW and RPBE are single points on those structures. optB88-vdW is close kin to rev-vdW-DF2, so their agreement shows little, and RPBE has no dispersion, so it binds large fragments too weakly. A star marks what is adsorbed. Each fragment is alone in its cell on a clean face, where a film that grows is crowded and rough. Energies are electronic, with no zero-point energy unless they say so. The slab is Ir96, with its lowest 64 atoms held, in a cell of 1.03 nm² by 30 Å, with a dipole correction. Its k-mesh is 2×2 shifted for structures and 3×3 shifted for energies, which are extrapolated from a Gaussian smearing of 0.2 eV. Each energy had a search for lower electronic states. rev-vdW-DF2's also tested for a magnet, and the other methods have spin only where it found one. Wavenumbers are with the slab held still, so by the reduced mass the stretch of a bond to one of its atoms is too low, by up to about half where that atom is much the lighter. Reactants and products are each at their lowest found, and apart, from runs that aren't among those timed here. Atoms count as bonded within 1.22 times the sum of their covalent radii plus 0.1 Å, and hollows of different stacking aren't told apart.", "search": "The learned potential PET-MAD began 18 scans and 40 guesses with the bonds half made, and refined the lowest, which it also tried at 24 other places. Another learned potential climbed from 32 copies of the lowest tops. DFT tried 2 of the lowest paths, and a lower one may exist. Moves between sites and conformers are taken to be faster than the step. One calculator jumped between all these structures, which is the likely cause of any warning on its trajectory's energy.", "known_errors": ["Against 15 barriers of small molecules on Ru, Rh, Ir and NiAl, derived from measurements (three are those of functionals that match molecular beams, one of them RPBE), the mean absolute error was 0.41 eV (46% of the mean size) in rev-vdW-DF2, 0.50 (55%) in r²SCAN+rVV10, 0.35 (39%) in optB88-vdW and 0.16 (18%) in RPBE. On average rev-vdW-DF2 put the 7 from the gas 0.56 eV (77%) too low, the 5 splittings on the surface 0.29 eV (31%) too low and the 3 recombinations 0.28 eV (22%) too high. In rev-vdW-DF2, 29 differences between them of over 0.2 eV (0.87 on average) were 58% off, and 86% had the right sign. So rev-vdW-DF2 missed our pass mark (0.2 eV and 25%, with differences under 50% off and 85% right in sign). RPBE met it. Trends between faces are barely tested. No measured case had a halogen, a precursor or a large ligand, or was on Mo or a silicide.", "A random 162 steps were searched again on PET-MAD alone, about three times as hard and from another seed. In rev-vdW-DF2 its top was over 0.1 eV lower (about 14% of a typical barrier) in 24, and that much higher in 11. Only 10 of the lower ones were converged saddles that lead to the products, and those were at most 0.5 eV lower.", "As a test of the program alone, VASP made r²SCAN+rVV10 single points on the same structures for 1099 steps of smaller fragments without spin. Its barriers differed from our DFT code's by a mean 0.004 eV (0.6% of their mean size), and by at most 0.03."], "outcome": "The top is a saddle that was converged on DFT's forces, with a negative curvature along its mode. DFT relaxations from its two sides gave the structures before and after it. Those could stop at 0.05 eV/Å, so either may be a shelf and no true minimum.", "top_above_the_reactants_eV": {"rev-vdW-DF2": 0.49, "r²SCAN+rVV10": 0.39, "optB88-vdW": 0.61, "RPBE": 0.84, "range": "0.45 eV, 77% of their mean size (0.22 eV without RPBE)"}, "reaction_energy_eV": {"rev-vdW-DF2": -0.43, "r²SCAN+rVV10": -0.59, "optB88-vdW": -0.34, "RPBE": -0.01, "range": "0.58 eV, 169% of their mean size (0.25 eV without RPBE)", "signs": "too near zero to tell"}, "rates": {"about": "By transition-state theory, at kT/h over the highest in free energy of the top and the two sides, with no tunnelling, diffusion or count of equivalent paths. Where two fragments meet, a constant is per site, and is to be multiplied by both coverages. The adsorbate's atoms vibrate harmonically on a rigid slab, with imaginary modes and those under 50 cm⁻¹ raised to that, which understates the entropy of what is loosely bound.", "°C": [200, 300, 400], "forward": {"rev-vdW-DF2_zero_point_change_to_the_top_eV": -0.14, "rev-vdW-DF2_prefactor_over_the_top_at_300_°C_per_s": "1.2e+12", "log10_rate_constant_per_s": {"rev-vdW-DF2": [8.4, 9.0, 9.5], "r²SCAN+rVV10": [9.4, 9.9, 10.2], "optB88-vdW": [7.1, 8.0, 8.6], "RPBE": [4.6, 5.9, 6.9], "range": [4.8, 4.0, 3.3], "range_without_RPBE": [2.3, 1.9, 1.6]}}, "backward": {"rev-vdW-DF2_zero_point_change_to_the_top_eV": -0.03, "rev-vdW-DF2_prefactor_over_the_top_at_300_°C_per_s": "1.1e+13", "log10_rate_constant_per_s": {"rev-vdW-DF2": [3.5, 5.2, 6.4], "r²SCAN+rVV10": [2.8, 4.6, 5.9], "optB88-vdW": [3.2, 4.9, 6.2], "RPBE": [4.2, 5.8, 6.9], "range": [1.4, 1.2, 1.0], "range_without_RPBE": [0.7, 0.6, 0.5]}}}, "in_rev-vdW-DF2": {"apart": {"CH3CH2C(O)CHCHCHCH*": "C to 2 Ir; C to 1 Ir (×3); O to 1 Ir", "CH3CHC(O)CHCHCHCH*": "C to 2 Ir; C to 1 Ir (×4); O to 1 Ir", "H*": "H to 1 Ir"}, "along_the_path": {"before": {"eV_against_the_top_on_the_structures_mesh": -0.47, "parting_C11–H13_Å": 1.11, "bonded": "C to 2 Ir; C to 1 Ir (×3); O to 1 Ir"}, "top": {"eV_against_the_top_on_the_structures_mesh": 0.0, "parting_C11–H13_Å": 1.41, "bonded": "C to 2 Ir; C to 1 Ir (×4); O to 1 Ir; H to 1 Ir"}, "after": {"eV_against_the_top_on_the_structures_mesh": -0.62, "parting_C11–H13_Å": 2.45, "bonded": "C to 2 Ir; C to 1 Ir (×4); O to 1 Ir; H to 3 Ir"}}, "at_the_top": {"bonds_to_the_slab_Å": {"C1–Ir(s)": [2.01, 2.26], "C3–Ir(s)": [2.18], "C5–Ir(s)": [2.15], "C7–Ir(s)": [2.14], "O10–Ir(s)": [2.1], "C11–Ir(s)": [2.38], "H13–Ir(s)": [1.66]}, "own_bonds_Å": {"C1–C3": 1.43, "C3–C5": 1.5, "C5–C7": 1.51, "C7–C9": 1.46, "C9–O10": 1.3, "C9–C11": 1.49, "C11–C14": 1.52}, "bader_charge_e": -0.57, "bader_charges_e": {"C1": -0.24, "C3": -0.07, "C5": -0.06, "C7": -0.1, "C9": 0.69, "O10": -1.05, "C11": -0.07, "C14": 0.04}, "work_function_eV": {"clean": 5.75, "with_it": 4.49}, "d_band_centre_of_the_bonded_atoms_when_clean_eV": -2.13, "largest_move_of_a_slab_atom_Å": 0.17, "wavenumbers_cm-1": "552i 89 125 163 191 226 238 276 324 347 370 394 423 446 491 537 554 607 640 677 775 815 851 868 944 950 964 995 1042 1057 1109 1132 1142 1172 1215 1279 1338 1346 1355 1365 1428 1429 1938 2914 2921 2937 2957 2977 2984 3002 3020", "structure_Å": "C1 0.00 0.00 1.70; H2 0.09 -0.96 2.24; C3 -1.04 0.87 2.15; H4 -1.73 0.46 2.90; C5 -1.00 2.36 2.04; H6 -0.29 2.87 2.72; C7 -2.42 2.86 2.09; H8 -3.14 2.24 2.66; C9 -2.67 4.29 2.18; O10 -1.67 5.12 2.11; C11 -4.02 4.83 2.51; H12 -4.66 4.03 2.91; H13 -5.04 5.25 1.64; C14 -3.99 6.08 3.38; H15 -3.53 5.84 4.36; H16 -5.01 6.46 3.56; H17 -3.39 6.87 2.91; Ir(s) -1.58 0.31 0.11; Ir(s) 1.20 0.36 0.12; Ir(s) -0.21 2.73 0.07; Ir(s) -2.94 2.68 0.02; Ir(s) -1.51 5.13 0.02; Ir(s) -4.31 5.07 0.16"}}, "run_times": ["a search for a fragment's poses with the learned potential PET-MAD (113 atoms): 991 s on 16 vCPUs (AMD EPYC).", "a search for a step's saddles with the learned potential PET-MAD (113 atoms): 935 s on 16 vCPUs (AMD EPYC).", "rev-vdW-DF2 search for a saddle and its ends in our DFT code, with the learned potential PET-MAD choosing the steps (113 atoms): 1,490 s on 16 vCPUs (AMD EPYC).", "rev-vdW-DF2 relaxation of a slab in our DFT code (96 atoms): 58 s on 16 vCPUs (AMD EPYC).", "rev-vdW-DF2 single point on a slab in our DFT code, with a search for lower electronic states, 3 runs (96 to 113 atoms): 37 to 704 s each on 16 vCPUs (AMD EPYC).", "r²SCAN+rVV10 single point on a slab in our DFT code, with a search for lower electronic states, 2 runs (96 to 113 atoms): 276 to 448 s each on 16 vCPUs (AMD EPYC).", "optB88-vdW single point on a slab in our DFT code, with a search for lower electronic states, 2 runs (96 to 113 atoms): 70 to 119 s each on 16 vCPUs (AMD EPYC).", "RPBE single point on a slab in our DFT code, with a search for lower electronic states, 2 runs (96 to 113 atoms): 52 to 95 s each on 16 vCPUs (AMD EPYC).", "searches for saddles and their ends with a learned potential, and not DFT (113 atoms): 22 s on one shared H100.", "rev-vdW-DF2 force constants of an adsorbate by finite differences in our DFT code, 3 runs (113 atoms): 1,294 to 1,431 s each on 16 vCPUs (AMD EPYC)."]}